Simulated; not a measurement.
{"formula": "Sc6OsO12", "space_group": "R-3", "property": "Bader charges", "method": {"name": "r²SCAN, with Bader's analysis of the density", "program": "our DFT code", "known_error": "In our tests on over 100 crystals, our DFT code's and VASP's mean charges of an element differed by 0.01 e in the median, and by about 0.3 e at most, in perchlorates, where our DFT code's match a calculation with all the electrons."}, "notes": ["Sites are numbered by element in the order of the structure's list, and are given only where an element's atoms differ by 0.05 e or more.", "A range is over the atoms of one site, which the magnetic order or its distortion makes unlike.", "A Bader charge is not an oxidation state: in a salt it's usually smaller, and in an alloy it also counts how the atoms share the space.", "Our own script averages the atoms' charges, and gives any maximum of the density on a bond between two like atoms of a non-metal or metalloid to those atoms.", "The values leave out spin–orbit coupling.", "The remaining notes are on the crystal's structure and ground state.", "The magnetic orders were compared without spin–orbit coupling, which is strong on Os, and can change which is lowest.", "r²SCAN can choose the wrong magnetic order, or give one to a crystal that really has none."], "caution": "The crystal's structure or ground state is in some doubt; see the notes after the results.", "values": {"mean_charges_e": {"Sc": 2.11, "Os": 2.61, "O": -1.27}, "charges_of_unlike_sites_e": {"O1": {"from": -1.22, "to": -1.16}, "O2": -1.36}, "mean_basin_volumes_Å3": {"Sc": 8.5, "Os": 10.1, "O": 12.8}}, "structure": {"cell": {"a": 9.242, "c": 8.714}, "sites": [["Sc", "18f", 0.0337, 0.2494, 0.6401], ["Os", "3a", 0, 0, 0], ["O", "18f", 0.0255, 0.1864, 0.8814], ["O", "18f", 0.0247, 0.2174, 0.3948]], "relaxed_in": "r²SCAN", "starting_structure": "a calculated one from the Alexandria database"}, "ground_state": {"method": "r²SCAN", "program": "our DFT code", "energy_above_hull_meV_per_atom": 0, "magnetic_order": "antiferromagnetic"}, "notes_on_the_results": {"notes": ["The remaining notes are on the crystal's structure and ground state.", "In its magnetic order, a distortion strains the crystal by up to 0.9% and shifts atoms by up to 0.05 Å, which is averaged out in the structure that is given.", "The ground state's band edges weren't searched for again with spin–orbit coupling, so its gap with that may be too wide.", "Without a U, the gap in r²SCAN of a compound with moments on an open d shell can be several times too narrow."]}, "run_times": {"this_property": ["Our DFT code, r²SCAN single point with Bader charges (38 atoms, 128 k-points, spin-polarised): 77 s on 16 vCPUs (AMD EPYC)."]}}